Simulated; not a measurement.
{"formula": "Y2ScAlN", "space_group": "P4/mmm", "property": "Bader charges", "method": {"name": "r²SCAN, with Bader's analysis of the density", "program": "our DFT code", "known_error": "In our tests on over 100 crystals, our DFT code's and VASP's mean charges of an element differed by 0.01 e in the median, and by about 0.3 e at most, in perchlorates, where our DFT code's match a calculation with all the electrons."}, "notes": ["A Bader charge is not an oxidation state: in a salt it's usually smaller, and in an alloy it also counts how the atoms share the space.", "Our own script averages the atoms' charges, and gives any maximum of the density on a bond between two like atoms of a non-metal or metalloid to those atoms.", "Electrons between the atoms, as in an electride, count as an atom's unless the density has a maximum there."], "values": {"mean_charges_e": {"Y": 1.49, "Sc": 1.41, "Al": -2.31, "N": -2.08}, "mean_basin_volumes_Å3": {"Y": 16.7, "Sc": 13.2, "Al": 38.9, "N": 15.3}}, "structure": {"cell": {"a": 4.768, "c": 4.437}, "sites": [["Y", "2e", 0, 0.5, 0.5], ["Sc", "1a", 0, 0, 0], ["Al", "1c", 0.5, 0.5, 0], ["N", "1b", 0, 0, 0.5]], "relaxed_in": "r²SCAN", "starting_structure": "a calculated one from the Alexandria database"}, "ground_state": {"method": "r²SCAN", "program": "our DFT code", "energy_above_hull_meV_per_atom": 21, "magnetic_order": "none"}, "run_times": {"this_property": ["Our DFT code, r²SCAN single point with Bader charges (5 atoms, 864 k-points): 10 s on 4 vCPUs (AMD EPYC)."]}}